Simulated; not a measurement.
{"film": "amorphous In₂O₃", "guest": "Y", "charge": "+3", "method": "Plane-wave PAW DFT in our DFT code, at Γ, in fixed periodic cells with one added atom of the guest. Many starts were proposed by a learned potential, and r²SCAN found every structure here, with a cutoff of 330 eV, coarse grids and a held total spin. Energies are single points at those structures, with a free spin and the program's search for lower electronic states, in r²SCAN, r²SCAN+rVV10 and PBEsol at 570 eV, and in HSE06 and DD-PBE0 at 510 eV. (The cutoffs are smooth, and the program's warnings quote their upper ends, 10% higher.) Another method may prefer another site, spin or path than r²SCAN's. DD-PBE0 is PBE0 with 1/ε∞ of exact exchange, here 0.23. A full shell with a wide gap was tested for a magnetic state only in r²SCAN. There is no spin–orbit coupling, and no thermal or zero-point term. A cell's highest filled and lowest empty Kohn–Sham levels are given where they lie at the guest, shifted for its images, which can put them outside the gap.", "cells": "The film is modelled by 6 periodic cells, with no surface, which were chosen from 8 for a low energy and a wide gap. First the learned potential PET-MAD-S 1.6 quenched them from the melt at a median rate of about 60 K/ps, with springs to keep hot anions from pairing. r²SCAN, in an earlier build of our DFT code, then aged each by keeping whichever of over 100 local disturbances lowered it, and r²SCAN+rVV10 relaxed it to zero stress. This record uses 2 of them.", "check_against_measurements": "This film and charge haven't been checked. In the method's main check, which it missed, singly charged ions' barriers in SiO₂ and As₂Se₃ were about a quarter too low. Six looser comparisons were from 56% too low to 31% too high, and four disputed or doubtful measurements were missed by factors of 2 to 9.", "known_errors": "Cells' barriers scatter by a median 21% of their mean. A missed chain leaves a barrier too high, and a missed site too low. Searched twice as hard from another seed, 11 barriers under 2.8 eV moved by a mean of 7% (37% at worst). Higher ones are usually too high: 11 moved by a mean of 12% (39% at worst), mostly downwards. The RPA, at r²SCAN's structures, differed from 113 full shells' barriers by a mean of 4%, and VASP's r²SCAN from 14 barriers by 1%. In cells four times as large, 9 barriers at charge +1 moved by a mean of 1.4%, and 3 other saddles weren't found again. Real films have rarer and deeper traps, and other defects, than a few small cells do.", "film_alone": {"atoms_in_a_cell": {"In": 42, "O": 63}, "density_g_per_cm3": 7.13, "r²SCAN_permittivity_at_Γ_as_a_median_of_three_cells": {"static": 15.25, "optical": 4.4}, "gap_at_Γ_eV": {"r²SCAN": 1.14, "r²SCAN+rVV10": 1.1, "PBEsol": 0.56, "HSE06": 2.1, "DD-PBE0": 2.64}}, "definitions": "A cell's barrier is the highest top on the lowest chain of hops found that takes the guest from its lowest site to a site at least 10 Å away, and counts from the lowest site. The search, in r²SCAN, pulled the guest from the low sites in many directions, ran elastic bands between some of them, converged the saddles that mattered, and relaxed to both sides of each. The other methods were run only at the first site and r²SCAN's one or two highest tops, so they can miss their own highest. It's that atom's own barrier, with no field and no other defect. The charge is the whole cell's, and the barrier has no correction for its images. The film's strain energy is that of its atoms as they stand, with the guest taken away, over the untouched film. Its lasting change compares the last site with the first, each emptied and relaxed. Two of the film's atoms count as bonded up to 0.33 Å over their covalent radii's sum, unless both are Si, Ge, B or P and they share two or more N, O or C neighbours. A bond is listed as broken or made only if their distance also changes by over 0.5 Å, and a metal's contacts with metals, Si or Ge aren't listed.", "this_charge's_mean_energy_over_the_stablest_at_mid-gap_eV": {"r²SCAN": 0.0, "HSE06": 0.0}, "mean_barrier_eV": {"r²SCAN": 3.27, "r²SCAN+rVV10": 3.25, "PBEsol": 2.95, "HSE06": 3.34, "DD-PBE0": 3.31}, "methods_spread_percent_of_r²SCAN's": 12, "methods_agree_on_the_cells'_order": false, "rates": {"about": "log₁₀ of the rate a second of such a move, from each method's mean barrier, with an assumed prefactor of 10¹³ a second, no field, and the film and the charge unchanged. An error of 0.2 eV is 1.5 powers of ten at 400 °C.", "100 °C": {"r²SCAN": -31.2, "r²SCAN+rVV10": -30.9, "PBEsol": -26.8, "HSE06": -32.1, "DD-PBE0": -31.7, "r²SCAN's_slowest_and_fastest_cells": [-31.5, -30.7]}, "400 °C": {"r²SCAN": -11.5, "r²SCAN+rVV10": -11.3, "PBEsol": -9.1, "HSE06": -12.0, "DD-PBE0": -11.8, "r²SCAN's_slowest_and_fastest_cells": [-11.6, -11.2]}}, "by_cell": {"cell 1": {"search": "4 paths that a learned potential proposed, 446 pulls and 21 bands met 205 sites and 36 converged saddles, in 18,001 force calls, of which the last 4,292 gained little or nothing.", "barrier_eV": {"r²SCAN": 3.24, "r²SCAN+rVV10": 3.22, "PBEsol": 3.0, "HSE06": 3.3, "DD-PBE0": 3.27, "r²SCAN in VASP 6.6.1": 3.24}, "r²SCAN": {"lowest_site": {"film's_bonds_changed": {"broken": {"In–O": 16}, "made": {"In–O": 14}}, "neighbours_Å": "O 2.25, O 2.31, O 2.31, O 2.33, O 2.35, O 2.44, O 2.48", "guest's_Bader_charge_e": 2.26, "cell's_moment_μB": 0, "film's_strain_energy_eV": 6.45, "atoms_within_3.6_Å_of_the_guest_xyz": "O -0.58 -1.10 1.87; O 1.92 -0.15 1.27; O -1.00 -1.59 -1.35; O 1.70 -0.83 -1.35; O -1.37 1.16 -1.52; O -1.35 1.58 1.27; O 1.32 2.06 -0.45; In -0.67 3.03 -0.10; In 1.30 -1.25 2.93; In 2.71 0.95 -2.04; In 0.78 -2.28 -2.57; In -2.45 -0.29 2.52; In 3.23 -1.48 0.04; In 2.83 1.69 1.36; In -2.51 -0.50 -2.49"}, "highest_top": {"distance_from_the_lowest_site_Å": 2.4, "film's_bonds_changed_since_then": {"broken": {"In–O": 21}, "made": {"In–O": 19}}, "neighbours_Å": "O 2.10, O 2.13, O 2.25, O 2.32, O 2.50, O 2.77, O 2.79", "guest's_Bader_charge_e": 2.19, "cell's_moment_μB": 0, "film's_strain_energy_eV": 6.83, "atoms_within_3.6_Å_of_the_guest_xyz": "O 0.44 -0.80 1.89; O -0.83 1.15 -1.58; O 1.40 -1.45 -0.99; O -2.18 0.19 0.76; O -0.16 2.18 1.23; O -1.28 -1.88 -1.57; O 1.95 1.47 -1.35; In -2.51 -0.19 -1.40; In 0.44 2.92 -0.62; In 1.79 -2.21 1.16; In 1.78 -0.10 -2.66; In -1.86 1.64 2.35; O 2.53 1.98 1.29; In 1.98 0.76 2.85; O 3.13 -0.67 1.60"}, "hops": [{"top_eV": 3.24, "neighbours_at_the_top_Å": "O 2.10, O 2.13, O 2.25, O 2.32, O 2.50, O 2.77, O 2.79", "next_site_eV": 2.29, "neighbours_there_Å": "O 2.21, O 2.24, O 2.28, O 2.33, O 2.34, O 2.35, O 2.51, In 2.85", "guest_moves_Å": 4.5, "film's_largest_move_Å": 2.9, "lesser_sites_passed": 7}, {"top_eV": 3.04, "neighbours_at_the_top_Å": "O 2.03, O 2.17, O 2.22, O 2.22, O 2.29, O 3.09", "next_site_eV": 2.57, "neighbours_there_Å": "O 2.07, O 2.24, O 2.32, O 2.34, O 2.37, O 2.39, O 3.05", "guest_moves_Å": 1.9, "film's_largest_move_Å": 1.5, "lesser_sites_passed": 2}, {"top_eV": 2.94, "neighbours_at_the_top_Å": "O 2.12, O 2.36, O 2.38, O 2.39, O 2.42, O 2.42, O 2.43, O 3.11", "next_site_eV": 2.28, "neighbours_there_Å": "O 2.30, O 2.31, O 2.33, O 2.35, O 2.38, O 2.44, O 2.50, O 2.94, O 2.97", "guest_moves_Å": 0.9, "film's_largest_move_Å": 1.3}, {"top_eV": 2.94, "neighbours_at_the_top_Å": "O 2.10, O 2.14, O 2.23, O 2.33, O 2.48, O 2.78", "next_site_eV": 1.96, "neighbours_there_Å": "O 2.12, O 2.13, O 2.21, O 2.38, O 2.39, O 2.53, O 3.16", "guest_moves_Å": 2.1, "film's_largest_move_Å": 2.0, "lesser_sites_passed": 4}, {"top_eV": 2.31, "neighbours_at_the_top_Å": "O 2.17, O 2.17, O 2.31, O 2.34, O 2.37, O 2.43, O 2.75, O 2.95", "next_site_eV": 1.5, "neighbours_there_Å": "O 2.18, O 2.19, O 2.25, O 2.30, O 2.39, O 2.48, O 2.53, O 3.08", "guest_moves_Å": 1.8, "film's_largest_move_Å": 1.3}, {"top_eV": 2.38, "neighbours_at_the_top_Å": "O 2.14, O 2.15, O 2.21, O 2.25, O 2.65, O 3.00, O 3.02, O 3.04", "next_site_eV": 1.7, "neighbours_there_Å": "O 2.21, O 2.22, O 2.28, O 2.31, O 2.45, O 2.46, O 2.54", "guest_moves_Å": 2.1, "film's_largest_move_Å": 1.9, "lesser_sites_passed": 1}], "film's_bonds_changed_at_the_end": {"broken": {"In–O": 12}, "made": {"In–O": 12}}, "lasting_change_in_the_film_eV": 0.0}}, "cell 2": {"search": "14 paths that a learned potential proposed, 617 pulls and 25 bands met 400 sites and 109 converged saddles, in 37,016 force calls, of which the last 4,209 gained little or nothing. It had gone on from a lower site that was found after it first ended.", "barrier_eV": {"r²SCAN": 3.29, "r²SCAN+rVV10": 3.28, "PBEsol": 2.9, "HSE06": 3.39, "DD-PBE0": 3.36}, "r²SCAN": {"lowest_site": {"film's_bonds_changed": {"broken": {"In–O": 42}, "made": {"In–O": 47}}, "neighbours_Å": "O 2.22, O 2.31, O 2.32, O 2.36, O 2.39, O 2.44, O 3.00", "guest's_Bader_charge_e": 2.27, "cell's_moment_μB": 0, "film's_strain_energy_eV": 4.03, "atoms_within_3.6_Å_of_the_guest_xyz": "O 1.70 -0.68 1.25; O -0.87 -1.16 -1.80; O -1.95 1.19 -0.39; O 1.34 1.06 -1.62; O -0.67 1.05 2.04; O -1.07 -1.83 1.21; O 2.09 -1.70 -1.32; In -1.05 -2.90 -0.62; In 0.02 0.18 -3.28; In 0.58 -2.13 2.57; In -2.71 1.14 1.75; In 0.33 3.02 1.92"}, "highest_top": {"distance_from_the_lowest_site_Å": 9.9, "film's_bonds_changed_since_then": {"broken": {"In–O": 45}, "made": {"In–O": 45}}, "neighbours_Å": "O 2.11, O 2.14, O 2.20, O 2.33, O 2.53, O 2.96", "guest's_Bader_charge_e": 2.25, "cell's_moment_μB": 0, "film's_strain_energy_eV": 7.92, "atoms_within_3.6_Å_of_the_guest_xyz": "O -0.05 1.56 -1.42; O 2.08 0.31 0.38; O -1.31 0.33 1.73; O -1.91 -1.29 -0.36; O 0.89 -2.36 0.14; O 1.09 -0.44 -2.72; In 2.36 -1.49 1.53; O 1.29 -0.32 2.91; In -3.15 0.17 0.73; In 1.76 1.60 -2.43; O 1.38 2.93 1.43"}, "hops": [{"top_eV": 3.16, "neighbours_at_the_top_Å": "O 2.07, O 2.19, O 2.21, O 2.23, O 2.26, In 3.51", "next_site_eV": 1.66, "neighbours_there_Å": "O 2.11, O 2.28, O 2.29, O 2.39, O 2.39, O 2.47, O 3.02", "guest_moves_Å": 4.5, "film's_largest_move_Å": 3.4, "lesser_sites_passed": 6}, {"top_eV": 2.86, "neighbours_at_the_top_Å": "O 2.27, O 2.27, O 2.28, O 2.31, O 2.38, O 2.48", "next_site_eV": 1.08, "neighbours_there_Å": "O 2.23, O 2.29, O 2.30, O 2.33, O 2.35, O 2.46, O 2.47", "guest_moves_Å": 1.5, "film's_largest_move_Å": 2.9}, {"top_eV": 2.11, "neighbours_at_the_top_Å": "O 2.14, O 2.17, O 2.23, O 2.26, O 2.45, O 2.86, O 2.87", "next_site_eV": 0.71, "neighbours_there_Å": "O 2.23, O 2.23, O 2.26, O 2.28, O 2.37, O 2.45, O 2.57", "guest_moves_Å": 0.2, "film's_largest_move_Å": 1.0, "lesser_sites_passed": 1}, {"top_eV": 2.58, "neighbours_at_the_top_Å": "O 2.08, O 2.13, O 2.22, O 2.30, O 2.58, O 2.89, O 2.97", "next_site_eV": 1.03, "neighbours_there_Å": "O 2.10, O 2.25, O 2.31, O 2.38, O 2.40, O 2.55, O 2.80", "guest_moves_Å": 3.4, "film's_largest_move_Å": 2.8, "lesser_sites_passed": 2}, {"top_eV": 2.46, "top_is": "the highest point of a pull or a band, as no saddle converged", "neighbours_at_the_top_Å": "O 2.07, O 2.12, O 2.20, O 2.31, O 2.74, O 3.02", "next_site_eV": 0.45, "neighbours_there_Å": "O 2.22, O 2.29, O 2.29, O 2.33, O 2.34, O 2.47, O 2.48", "guest_moves_Å": 0.4, "film's_largest_move_Å": 1.2, "lesser_sites_passed": 2}, {"top_eV": 3.29, "neighbours_at_the_top_Å": "O 2.11, O 2.14, O 2.20, O 2.33, O 2.53, O 2.96", "next_site_eV": 2.72, "neighbours_there_Å": "O 2.13, O 2.20, O 2.20, O 2.34, O 2.42, O 2.46", "guest_moves_Å": 2.3, "film's_largest_move_Å": 2.5, "lesser_sites_passed": 1}], "film's_bonds_changed_at_the_end": {"broken": {"In–O": 48}, "made": {"In–O": 43}}, "lasting_change_in_the_film_eV": 3.43}}}, "doubts": ["Some of these results are doubtful; see the notes after them."], "notes_on_the_results": {"doubts": ["At the highest top in cell 2, in PBEsol, an electron lies in the film, away from the guest.", "In cell 2 the guest leaves the film damaged, so a lower way probably exists, which may be a collective one."]}, "run_times": ["further relaxations at one charge, in r²SCAN at the searches' cutoff, in our DFT code, 2 runs (106 atoms): 970 to 1,308 s each on 8 vCPUs (AMD EPYC, Intel Xeon).", "a stretch of the search for hops, in r²SCAN at the searches' cutoff, in our DFT code, 7 runs (106 atoms): 2,512 to 8,392 s each on 16 vCPUs (AMD EPYC, AMD EPYC 9755, Intel Xeon, Intel Xeon 6975P-C).", "searches for saddles and their ends with a learned potential, and not DFT, 6 runs (106 atoms): 596 to 943 s each on one shared H100.", "saddles from proposed paths, in r²SCAN at the searches' cutoff, in our DFT code, 2 runs (106 atoms): 2,008 to 6,230 s each on 8 vCPUs (AMD EPYC).", "bands that could complete a lower chain, in r²SCAN at the searches' cutoff, in our DFT code, 2 runs (106 atoms): 32 to 37 s each on one H100.", "single points in r²SCAN, with the search for lower states, in our DFT code, 9 runs (105 to 106 atoms): 125 to 690 s each on 8 vCPUs (AMD EPYC 9755).", "single points in r²SCAN, then r²SCAN+rVV10, then PBEsol, with the search for lower states, in our DFT code, 6 runs (106 atoms): 148 to 317 s each on 8 vCPUs (AMD EPYC 9755).", "single points in HSE06, then DD-PBE0, with the search for lower states, in our DFT code, 6 runs (106 atoms): 26 to 31 s each on one H100.", "relaxations of the film with the guest taken out, in r²SCAN at the searches' cutoff, in our DFT code, 3 runs (105 atoms): 229 to 1,246 s each on 4 vCPUs (AMD EPYC 9755).", "a stretch of the search for hops, in r²SCAN at the searches' cutoff, in our DFT code, 4 runs (106 atoms): 320 to 1,091 s each on one H100.", "saddles from proposed paths, in r²SCAN at the searches' cutoff, in our DFT code (106 atoms): 166 s on one H100."]}